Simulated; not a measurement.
{"formula": "K3Y3ZrTe8", "space_group": "R-3m", "property": "electric field gradients and quadrupole couplings", "method": {"name": "r²SCAN+rVV10", "program": "dft", "known_error": "In our tests on 74 crystals, 83 quadrupole couplings of various elements lay typically 10% from the measured ones, and within 25% four times in five, though small ones can be far off."}, "notes": ["The gradients are for atoms at rest. Vzz is the tensor's principal value of largest size. A coupling is the size of eQVzz/h, for the isotope's tabulated quadrupole moment Q (Stone, IAEA, INDC(NDS)-0833, 2021). A site's number counts its element's sites in the structure's order.", "Spin–orbit coupling is left out, which can move the gradients at and beside Te. In our tests it moved some heavy elements' by next to nothing, and Bi's in Bi₂Se₃ by over half.", "The remaining notes are on the crystal's structure and ground state.", "Without spin–orbit coupling, a narrow gap in r²SCAN+rVV10 of a compound of Sb, Te, Hg or Tl can be too wide as well as too narrow.", "With spin–orbit coupling a gap in r²SCAN+rVV10 is usually too narrow, so it needn't be nearer the real one than the gap without."], "values": {"sites": {"K": {"Vzz_1e21_V_per_m2": -1.01, "asymmetry": 0.2, "Vzz_axis": "along c", "isotope": "39K", "quadrupole_coupling_size_MHz": 1.47, "highest_NQR_line_MHz": 0.74}, "Y": {"Vzz_1e21_V_per_m2": -0.79, "asymmetry": 0.11}, "Zr": {"Vzz_1e21_V_per_m2": -0.83, "asymmetry": 0.0, "isotope": "91Zr", "quadrupole_coupling_size_MHz": 3.55, "highest_NQR_line_MHz": 1.06}, "Te1": {"Vzz_1e21_V_per_m2": 1.91, "asymmetry": 0.0}, "Te2": {"Vzz_1e21_V_per_m2": 6.91, "asymmetry": 0.11}}}, "structure": {"cell": {"a": 8.724, "c": 24.762}, "sites": [["K", "9d", 0.5, 0, 0.5], ["Y", "9e", 0.5, 0, 0], ["Zr", "3a", 0, 0, 0], ["Te", "6c", 0, 0, 0.2625], ["Te", "18h", 0.1606, 0.8394, 0.0685]], "relaxed_in": "r²SCAN+rVV10", "starting_structure": "a calculated one from the Alexandria database"}, "ground_state": {"method": "r²SCAN+rVV10", "program": "dft", "energy_above_hull_meV_per_atom": 27, "magnetic_order": "none"}, "run_times": {"this_property": ["r²SCAN+rVV10 single point with electric field gradients (15 atoms, 108 k-points): 7 s on 16 vCPUs (AMD EPYC)."]}}